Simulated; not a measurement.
{"formula": "Hf6SnC", "space_group": "R-3", "property": "orbital make-up of the electronic states", "method": {"name": "r²SCAN, with Löwdin's projections of the states", "program": "our DFT code", "known_error": "In our tests on 61 crystals, our DFT code and VASP agreed within 0.05 eV on a centre and 1 point on a share nine times in ten, but another choice of orbitals often changes a share by 10 to 60% of itself, and typically moves a centre by 0.1 eV, or by 0.3 for an early metal's d and 0.7 for a metal's p."}, "notes": ["Our DFT code projects the states on free atoms' orbitals, made orthogonal by Löwdin's method, and our own script averages over energy, so counts and shares are approximate.", "A shell's centre is the mean energy of the middle 80% of its filled states, over all its element's atoms, and its marks are the means around their 10% and 90% points. Its count includes its share of the bonds, so a formally empty shell has one too.", "Energies are from the Fermi level, and states are counted down to −17 eV. A shell may have gaps between its marks, so its centre is a mean and needn't be a level. Weight in a distant band can pull a mark far out, and the centre too.", "Densities of states are of both spins, and are converged to about 5%, except beside narrow peaks and in dips. Those at the Fermi level are averaged over about 0.1 eV, so beside a steep edge they take in its tail.", "The rest of the states lies in shells that aren't named, such as most elements' outer s, or in no orbital, as between the atoms. Most metals' empty p shells aren't projected on, so their neighbours' counts and shares take in part of that weight.", "These states are calculated without spin–orbit coupling, which would split Hf 5d and Sn 5p."], "structure": {"cell": {"a": 8.565, "c": 7.589}, "sites": [["Hf", "18f", 0.0829, 0.2516, 0.6574], ["Sn", "3a", 0, 0, 0], ["C", "3b", 0, 0, 0.5]], "relaxed_in": "r²SCAN", "starting_structure": "a calculated one from the Alexandria database"}, "values": {"filled_shells": {"Hf 5d": {"electrons_per_atom": 3.0, "centre_eV": -1.87, "lower_mark_eV": -5.3, "upper_mark_eV": -0.4}, "Sn 5s": {"electrons_per_atom": 1.3, "centre_eV": -8.24, "lower_mark_eV": -8.6, "upper_mark_eV": -5.4}, "Sn 5p": {"electrons_per_atom": 3.1, "centre_eV": -3.06, "lower_mark_eV": -5.1, "upper_mark_eV": -1.2}, "C 2p": {"electrons_per_atom": 3.4, "centre_eV": -3.8, "lower_mark_eV": -5.2, "upper_mark_eV": -1.5}}, "states_at_the_fermi_level_per_eV_per_atom": 0.61, "mean_states_per_eV_per_atom_in_ranges_from_the_fermi_level": {"−1.5 to 0 eV": 0.84, "−0.3 to 0 eV": 0.69, "0 to 0.3 eV": 0.53, "0 to 1.5 eV": 0.66}, "shares_at_the_fermi_level_percent": {"Hf 5d": 87, "C 2p": 3, "Sn 5p": 2, "the rest": 8}, "states_at_the_fermi_level_per_eV_per_atom_of_its_element": {"Hf 5d": 0.71, "Sn 5s": 0.009, "Sn 5p": 0.095, "C 2p": 0.14}}, "ground_state": {"method": "r²SCAN", "program": "our DFT code", "energy_above_hull_meV_per_atom": 76, "magnetic_order": "none"}, "notes_on_the_results": {"notes": ["Within 1.5 eV of the Fermi level the density of states, per eV and atom and averaged over about 0.1 eV, is highest (1.17) at −1.25 eV. It stays above half of that from −2.18 to +0.03 eV, which reaches beyond those 1.5 eV. Within 1.5 eV of the Fermi level it is lowest (0.43) at +0.40 eV."]}, "run_times": {"this_property": ["Our DFT code, r²SCAN single point with density of states (8 atoms, 7×7×7 k-mesh, 13×13×13 k-mesh for the density of states): 26 s on 16 vCPUs (AMD EPYC)."]}}